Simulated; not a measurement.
{"title": "On BaF₂(111), one Ba atom takes 1 Cl in exchange for the surface's halide", "sort": "ligand exchange", "process": "A model of a step in thermal atomic layer etching. Materials and reagents are varied systematically, so this pair needn't be a known or workable etch.", "surface": "BaF₂(111). The reacting atom is one of the top Ba atoms, chosen for its low coordination. It starts with 7 F as neighbours, of which no F is terminal.", "notation": "Each energy is that of its equation's right side less the left, so it's negative where energy is released. What isn't in square brackets is a gas.", "series": [{"series": "On fluorides and fluorinated surfaces, a metal atom takes 1 Cl in exchange for the surface's halide", "what_changes": "the surface", "here": "BaF₂(111)"}, {"series": "On the (111) face of a fluorite difluoride, a metal atom takes 1 Cl in exchange for the surface's halide", "what_changes": "the compound", "here": "BaF₂"}, {"series": "On BaF₂(111), one Ba atom takes 1 of an anionic ligand in exchange for the surface's halide", "what_changes": "the ligand", "here": "Cl"}, {"series": "On BaF₂(111), one Ba atom takes one Cl after another", "what_changes": "their number", "here": 1}], "method": {"slab": "The slab was cut from the crystal, at r²SCAN+rVV10's lattice, as a stoichiometric and nonpolar one whose ending the learned potential PET-MAD chose. Both its sides were relaxed in r²SCAN+rVV10 before its lowest atoms were held. For this record DFT relaxed all but the 18 held atoms of the slab's 81 (Ba₂₇F₅₄), in a periodic cell of 13.07 by 13.07 Å at 60° (1.48 nm²) that is 27.5 Å high.", "dft": "Plane-wave PAW DFT in our DFT code, with a cutoff of 570 eV (around which the plane waves fade out), the Γ point alone, Gaussian smearing of 0.02 eV and a dipole correction. Each gas is one molecule in a box, at the same cutoff. Structures were converged on r²SCAN+rVV10's own forces, to 0.03 eV/Å unless a doubt says otherwise, by our optimiser, in which a learned potential only chooses the next point. Each energy is then a single point with a search for lower electronic states, magnetic ones included. The values in HSE06-D3(BJ), rev-vdW-DF2, RPBE and ωB97M-V are such single points on r²SCAN+rVV10's structures, and not those methods' own minima or saddles. RPBE has no dispersion term, so can put a state that dispersion binds, as it does a large adsorbed molecule, far too high.", "search": "Each changed surface was searched with the potential PET-MAD-S 1.6, learned from r²SCAN without spin, with D3(BJ) added, in 144 to 480 relaxations from random starts, short hot dynamics, ligands placed anew and hops of anions. Only forms in which every ligand is whole and bonded to the reacting atom, and no other metal atom has moved by over 1.6 Å, were counted. Those counts include a deeper search, from new starts and with more moves of anions, for the surface without its Ba atom and 2 F. The vacancy was also searched without the limit on moves, which gained 0.1 eV at most. Molecules' shapes and spins were searched with the learned potential OrbMol-v2. DFT relaxed the lowest one or few of each, and its own lowest is given. A lower form may exist.", "crystal": "The bulk crystal is BaF₂ in the space group Fm-3m, relaxed in r²SCAN+rVV10, with a 6×6×6 mesh of k-points."}, "known_errors": ["This sort missed our check against the temperatures at which chlorosilanes and TiCl₄ begin to etch fluoride powders, which tests only an order. Over 17 cases, the energy of an atom's whole removal from one flat face in r²SCAN+rVV10 put 28 of 38 like pairs (74%) in the measured order, where the mark was 75% and chance gives 50%. Those cases rest on seven slabs, and no other ligand or sort of surface was tested.", "A search with twice the effort and another seed led DFT to a form of one of the changed surfaces over 0.1 eV lower in 11 of 46 repeated cases (by up to 1.33 eV). Those repeats were made without any deeper search. On halides, slabs with 1.5 to 2.1 times the atoms changed 12 cases' energies by 0.076 eV on average (2.1% of their mean size), and by at most 0.22. VASP, on the same structures and where it found the same total moments, changed 26 cases' energies by 0.035 eV on average (1.3% of their mean size), and by at most 0.18. A finer k-mesh changed 24 cases' energies by 0.007 eV on average (0.2% of their mean size), and by at most 0.08.", "With two or more ligands on the atom, one search alone can miss a far lower form. ", "Molecules and crystals passed our check of the changes between like cases, against measured or tabulated enthalpies, which include the vibrations that these energies lack. r²SCAN+rVV10's mean errors, with their shares of the enthalpies' mean size, were 0.17 eV (5%) for 19 sublimations of halides, 0.10 eV (9%) for 13 gaseous dimers and adducts, 0.31 eV (33%) for 9 gas reactions that each exchange two to four F for Cl (half of it from InF₃ alone) and 0.33 eV (35%) for 4 reactions that form gaseous acetylacetonates. In the first two groups its values mostly lie above the enthalpies. On r²SCAN+rVV10's structures the four shares were 4, 8, 50 and 52% in HSE06-D3(BJ); 11, 10, 39 and 46% in rev-vdW-DF2; 43, 42, 41 and 53% in RPBE; 4, 5, 35 and 24% in ωB97M-V.", "Energies are electronic ones, extrapolated to no smearing, with no zero-point, thermal or entropy terms and no spin–orbit coupling. They hold for this slab and coverage, and the slab's size wasn't varied for this case.", "These are differences between minima. No barrier was calculated, nor any decomposition of the ligands, and each gas is the one written molecule, though some would condense or form larger ones."], "values": [{"quantity": "energy to take up the last ligand from its acid", "definition": "[the starting surface] + HCl → [the surface with 1 Cl on its Ba atom and 1 F fewer] + HF", "eV": {"r²SCAN+rVV10": -0.29, "HSE06-D3(BJ)": -0.45, "rev-vdW-DF2": -0.22, "RPBE": -0.12, "ωB97M-V": -0.33}, "agreement": "The 4 methods with dispersion agree on the sign, and span 0.23 eV, or 79% of r²SCAN+rVV10's value. RPBE, without dispersion, has the same sign as r²SCAN+rVV10."}, {"quantity": "energy for the atom to leave with its ligands", "definition": "[the surface with 1 Cl on its Ba atom and 1 F fewer] → [the surface without its Ba atom and 2 F] + BaFCl", "eV": {"r²SCAN+rVV10": 5.99, "HSE06-D3(BJ)": 5.97, "rev-vdW-DF2": 5.52, "RPBE": 4.2, "ωB97M-V": 6.19}, "agreement": "The 4 methods with dispersion agree on the sign, and span 0.67 eV, or 11% of r²SCAN+rVV10's value. RPBE, without dispersion, has the same sign as r²SCAN+rVV10."}, {"quantity": "energy for the atom to leave as its plain halide", "definition": "[the starting surface] → [the surface without its Ba atom and 2 F] + BaF₂", "eV": {"r²SCAN+rVV10": 5.99, "HSE06-D3(BJ)": 5.87, "rev-vdW-DF2": 5.5, "RPBE": 4.29, "ωB97M-V": 6.19}, "agreement": "The 4 methods with dispersion agree on the sign, and span 0.69 eV, or 12% of r²SCAN+rVV10's value. RPBE, without dispersion, has the same sign as r²SCAN+rVV10."}, {"quantity": "energy of the whole removal from this site", "definition": "[the starting surface] + HCl → [the surface without its Ba atom and 2 F] + BaFCl + HF", "eV": {"r²SCAN+rVV10": 5.7, "HSE06-D3(BJ)": 5.52, "rev-vdW-DF2": 5.3, "RPBE": 4.08, "ωB97M-V": 5.87}, "agreement": "The 4 methods with dispersion agree on the sign, and span 0.57 eV, or 10% of r²SCAN+rVV10's value. RPBE, without dispersion, has the same sign as r²SCAN+rVV10."}, {"quantity": "energy of the whole removal from the bulk crystal", "definition": "[one Ba atom's share of the bulk crystal] + HCl → BaFCl + HF", "eV": {"r²SCAN+rVV10": 3.76, "HSE06-D3(BJ)": 3.67, "rev-vdW-DF2": 3.49, "RPBE": 2.57, "ωB97M-V": 3.82}, "agreement": "The 4 methods with dispersion agree on the sign, and span 0.33 eV, or 9% of r²SCAN+rVV10's value. RPBE, without dispersion, has the same sign as r²SCAN+rVV10."}, {"quantity": "energy to take up the last ligand from another reagent", "definition": "[the starting surface] + SiCl₄ → [the surface with 1 Cl on its Ba atom and 1 F fewer] + SiFCl₃", "eV": {"r²SCAN+rVV10": -0.83, "HSE06-D3(BJ)": -0.88, "rev-vdW-DF2": -0.7, "RPBE": -0.59, "ωB97M-V": -0.85}, "agreement": "The 4 methods with dispersion agree on the sign, and span 0.18 eV, or 22% of r²SCAN+rVV10's value. RPBE, without dispersion, has the same sign as r²SCAN+rVV10."}, {"quantity": "energy of the whole removal from this site by that reagent", "definition": "[the starting surface] + SiCl₄ → [the surface without its Ba atom and 2 F] + BaFCl + SiFCl₃", "eV": {"r²SCAN+rVV10": 5.16, "HSE06-D3(BJ)": 5.09, "rev-vdW-DF2": 4.82, "RPBE": 3.62, "ωB97M-V": 5.35}, "agreement": "The 4 methods with dispersion agree on the sign, and span 0.53 eV, or 10% of r²SCAN+rVV10's value. RPBE, without dispersion, has the same sign as r²SCAN+rVV10."}], "states": {"about": "All of these are r²SCAN+rVV10's, unless a key names another method. An atom's number is its place in the cell, and a bonded neighbour is any atom within about 1.3 times the sum of the covalent radii. A slab's gap and edges are those of the whole thin slab at its k-points, surface states and underside included, so they aren't the material's own. Where a molecule has no bound empty level, its LUMO is a state of its box. The dipole is the whole cell's, and is positive where its positive end is on top. Numbers differ from state to state. Positions are those of the reacting atom, its ligands and their bonded neighbours, or of the atoms around a vacancy, with the vacuum along +z.", "each": [{"state": "the starting surface", "formula": "Ba₂₇F₅₄", "bonded_neighbours_Å": {"Ba26": "F46 2.64, F64 2.64, F66 2.64, F72 2.64, F37 2.67, F51 2.67, F59 2.68"}, "bonds_that_tie_it_to_the_surface_Å": {"Ba26": [2.64, 2.64, 2.64, 2.64, 2.67, 2.67, 2.68]}, "bader_charges_e": {"Ba26": 1.72}, "gap_eV": {"r²SCAN+rVV10": 6.94, "HSE06-D3(BJ)": 7.97}, "band_edges_from_the_vacuum_eV": {"r²SCAN+rVV10": {"highest_filled": -7.68, "lowest_empty": -0.74}, "HSE06-D3(BJ)": {"highest_filled": -8.71, "lowest_empty": -0.74}}, "dipole_e_Å": 0.0, "positions_Å": "Ba26 4.36 7.55 13.90; F37 2.18 8.80 12.99; F46 4.36 7.55 11.26; F51 6.54 8.80 12.99; F59 4.36 5.03 12.99; F64 4.36 10.06 14.69; F66 2.18 6.29 14.70; F72 6.53 6.29 14.69"}, {"state": "the surface with 1 Cl on its Ba atom and 1 F fewer", "formula": "Ba₂₇ClF₅₃", "bonded_neighbours_Å": {"Ba26": "F65 2.61, F71 2.61, F59 2.63, F46 2.64, F37 2.68, F51 2.68, Cl81 3.12"}, "bonds_that_tie_it_to_the_surface_Å": {"Ba26": [2.61, 2.61, 2.63, 2.64, 2.68, 2.68]}, "ligands'_bonds_to_metal_atoms_Å": ["Cl: Cl81–Ba24 3.12, Cl81–Ba26 3.12, Cl81–Ba27 3.12"], "rise_from_its_starting_place_Å": 0.01, "bader_charges_e": {"Ba26": 1.7, "Cl81": -0.83}, "gap_eV": {"r²SCAN+rVV10": 5.99, "HSE06-D3(BJ)": 6.6}, "band_edges_from_the_vacuum_eV": {"r²SCAN+rVV10": {"highest_filled": -7.08, "lowest_empty": -1.09}, "HSE06-D3(BJ)": {"highest_filled": -7.7, "lowest_empty": -1.09}}, "dipole_e_Å": -0.31, "positions_Å": "Ba24 2.10 11.36 13.90; Ba26 4.36 7.47 13.90; Ba27 6.61 11.36 13.90; F37 2.24 8.84 13.02; F46 4.36 7.53 11.26; F51 6.48 8.84 13.02; F59 4.36 5.01 12.97; F65 2.17 6.27 14.66; F71 6.54 6.26 14.66; Cl81 4.36 10.07 15.63"}, {"state": "HCl", "formula": "HCl", "bonded_neighbours_Å": {"H1": "Cl2 1.28"}, "bader_charges_e": {"H1": 0.29, "Cl2": -0.29}}, {"state": "HF", "formula": "HF", "bonded_neighbours_Å": {"H1": "F2 0.92"}, "bader_charges_e": {"H1": 0.72, "F2": -0.72}}, {"state": "the surface without its Ba atom and 2 F", "formula": "Ba₂₆F₅₂", "other_starts_relaxed_by_dft_lie_higher_by_eV": [0.3, 0.53], "bonded_neighbours_Å": {"F36": "Ba22 2.51, Ba24 2.61, Ba5 2.62", "F50": "Ba20 2.52, Ba26 2.61, Ba12 2.62", "F58": "Ba25 2.57, Ba19 2.57, Ba16 2.67", "F45": "Ba16 2.54, Ba5 2.54, Ba12 2.54", "F62": "Ba24 2.49, Ba26 2.49", "Ba22": "F36 2.51, F52 2.56, F28 2.57, F65 2.59, F43 2.64, F67 2.64", "Ba20": "F50 2.52, F52 2.55, F51 2.57, F64 2.59, F69 2.64, F67 2.64", "Ba25": "F56 2.52, F61 2.56, F58 2.57, F63 2.59, F66 2.63, F43 2.64"}, "gap_eV": {"r²SCAN+rVV10": 5.94, "HSE06-D3(BJ)": 6.9}, "dipole_e_Å": 0.22, "positions_Å": "Ba20 8.79 7.68 13.81; Ba22 13.00 7.68 13.81; Ba25 15.29 3.61 13.82; F36 15.06 8.87 12.99; F45 17.43 7.53 10.93; F50 6.73 8.87 12.99; F58 17.43 4.80 13.03; F62 17.43 10.73 15.13"}, {"state": "BaFCl", "formula": "BaClF", "bonded_neighbours_Å": {"Ba1": "F2 2.18, Cl3 2.76"}, "bader_charges_e": {"Ba1": 1.61, "F2": -0.8, "Cl3": -0.81}, "homo_lumo_gap_eV": {"r²SCAN+rVV10": 4.88, "HSE06-D3(BJ)": 5.09}, "positions_Å": "Ba1 7.89 9.00 7.36; F2 8.10 9.38 9.50; Cl3 8.06 6.43 6.38"}, {"state": "BaF₂", "formula": "BaF₂", "bonded_neighbours_Å": {"Ba1": "F3 2.21, F2 2.21"}, "bader_charges_e": {"Ba1": 1.63, "F3": -0.81}}, {"state": "SiCl₄", "formula": "SiCl₄", "bonded_neighbours_Å": {"Si1": "Cl3 2.02, Cl2 2.02, Cl5 2.02, Cl4 2.02"}, "bader_charges_e": {"Si1": 3.03, "Cl5": -0.76}}, {"state": "SiFCl₃", "formula": "SiCl₃F", "bonded_neighbours_Å": {"Si1": "F2 1.57, Cl3 2.01, Cl4 2.01, Cl5 2.01"}, "bader_charges_e": {"Si1": 3.14, "F2": -0.86, "Cl5": -0.76}}]}, "run_times": ["r²SCAN+rVV10 relaxation in our DFT code, with the learned potential PET-MAD choosing the steps, 8 runs (78 to 81 atoms): 27 to 67 s each on 16 vCPUs (AMD EPYC, Intel Xeon).", "r²SCAN+rVV10 single point in our DFT code, with a search for lower electronic states, 8 runs (78 to 81 atoms): 38 to 116 s each on 16 vCPUs (AMD EPYC, AMD EPYC 9755).", "search for low forms with the learned potential PET-MAD and D3(BJ), 5 runs (78 to 81 atoms): 703 to 1,252 s each on 16 vCPUs (AMD EPYC, Intel Xeon).", "search for low forms with the learned potential PET-MAD and D3(BJ) (81 atoms): 1,353 s on 32 vCPUs (AMD EPYC).", "rev-vdW-DF2 single point in our DFT code, with a search for lower electronic states, 4 runs (78 to 81 atoms): 28 to 90 s each on 16 vCPUs (AMD EPYC, Intel Xeon).", "RPBE single point in our DFT code, with a search for lower electronic states, 4 runs (78 to 81 atoms): 19 to 59 s each on 16 vCPUs (AMD EPYC, AMD EPYC 9755).", "HSE06-D3(BJ) single point in our DFT code, with a search for lower electronic states, 2 runs (78 to 81 atoms): 11 to 14 s each on one H200.", "ωB97M-V single point in our DFT code, with a search for lower electronic states, 3 runs (78 to 81 atoms): 24 to 29 s each on one H200.", "HSE06-D3(BJ) single point in our DFT code, with a search for lower electronic states (81 atoms): 295 s on 16 vCPUs (Intel Xeon 6975P-C).", "ωB97M-V single point in our DFT code, with a search for lower electronic states (81 atoms): 752 s on 16 vCPUs (Intel Xeon 6975P-C).", "search for a molecule's low forms with the learned potential OrbMol-v2, 6 runs (2 to 5 atoms): 9 to 18 s each on 8 vCPUs (AMD EPYC, Intel Xeon).", "r²SCAN+rVV10 relaxation of a molecule in our DFT code, with the learned potential OrbMol-v2 choosing the steps, 6 runs (2 to 5 atoms): 12 to 51 s each on 16 vCPUs (AMD EPYC, Intel Xeon).", "r²SCAN+rVV10 single point of a molecule in our DFT code, with a search for lower electronic states, 6 runs (2 to 5 atoms): 31 to 53 s each on 8 vCPUs (AMD EPYC, AMD EPYC 9755).", "rev-vdW-DF2 single point of a molecule in our DFT code, with a search for lower electronic states, 6 runs (2 to 5 atoms): 18 to 74 s each on 8 vCPUs (AMD EPYC, Intel Xeon).", "RPBE single point of a molecule in our DFT code, with a search for lower electronic states, 6 runs (2 to 5 atoms): 9 to 43 s each on 8 vCPUs (AMD EPYC, Intel Xeon).", "HSE06-D3(BJ) single point of a molecule in our DFT code, with a search for lower electronic states, 6 runs (2 to 5 atoms): 17 to 30 s each on 8 vCPUs (AMD EPYC).", "ωB97M-V single point of a molecule in our DFT code, with a search for lower electronic states, 6 runs (2 to 5 atoms): 58 to 99 s each on 8 vCPUs (AMD EPYC).", "HSE06-D3(BJ) single point in our DFT code, with a search for lower electronic states (78 atoms): 15 s on one H100.", "r²SCAN+rVV10 single point of the bulk crystal in our DFT code, with a search for lower electronic states (3 atoms): 4 s on 16 vCPUs (AMD EPYC).", "rev-vdW-DF2 single point of the bulk crystal in our DFT code, with a search for lower electronic states (3 atoms): 3 s on 16 vCPUs (AMD EPYC).", "RPBE single point of the bulk crystal in our DFT code, with a search for lower electronic states (3 atoms): 4 s on 16 vCPUs (AMD EPYC).", "HSE06-D3(BJ) single point of the bulk crystal in our DFT code, with a search for lower electronic states (3 atoms): 32 s on 16 vCPUs (AMD EPYC).", "ωB97M-V single point of the bulk crystal in our DFT code, with a search for lower electronic states (3 atoms): 19 s on one H200."]}